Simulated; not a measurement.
{"formula": "K4Pa3Si4O17", "space_group": "C2/m", "property": "orbital make-up of the electronic states", "method": {"name": "r²SCAN, with Löwdin's projections of the states", "program": "our DFT code", "known_error": "In our tests on 61 crystals, our DFT code and VASP agreed within 0.05 eV on a centre and 1 point on a share nine times in ten, but another choice of orbitals often changes a share by 10 to 60% of itself, and typically moves a centre by 0.1 eV, or by 0.3 for an early metal's d and 0.7 for a metal's p."}, "notes": ["Our DFT code projects the states on free atoms' orbitals, made orthogonal by Löwdin's method, and our own script averages over energy, so counts and shares are approximate.", "A shell's centre is the mean energy of the middle 80% of its filled states, over all its element's atoms, and its marks are the means around their 10% and 90% points. Its count includes its share of the bonds, so a formally empty shell has one too.", "What a shell has below the lowest energy that is counted, as in the 2s bands of N, O and F, is left out, so its count can be short.", "Energies are from the valence-band top, and states are counted down to −12 eV, or −17 for K 3p. A shell may have gaps between its marks, so its centre is a mean and needn't be a level. Weight in a distant band can pull a mark far out, and the centre too.", "In reality the 5f states of Pa are much changed by spin–orbit coupling and by correlation, which are left out, so their figures are only a rough guide.", "The shares of the highest filled and the lowest empty state are means over any states that are degenerate with them. Those within 0.3 eV can differ, since a flatter band nearby can outweigh that state.", "The rest of the states lies in shells that aren't named, such as most elements' outer s, or in no orbital, as between the atoms. Most metals' empty p shells aren't projected on, so their neighbours' counts and shares take in part of that weight.", "The d shell of Pa is wide enough to take in part of the neighbours' states, so its weight in the filled states can be too high.", "The remaining notes are on the crystal's structure and ground state.", "Few compounds of Pa have been made, so a missing competing phase is likelier than usual.", "A partly filled 5f shell has several states in r²SCAN, and a calculation can end in one that is up to 0.1 eV per atom above the lowest, with another gap and another ranking of the magnetic orders.", "r²SCAN puts the filled 5f levels of protactinium too high and the empty ones too low, so the real gap may be much wider than r²SCAN's, as it was by 1.5 to 2 eV in our tests of three dioxides.", "r²SCAN can choose the wrong magnetic order, or give one to a crystal that really has none."], "caution": "The crystal's structure or ground state is in some doubt; see the notes after the results.", "structure": {"cell": {"a": 11.564, "b": 7.556, "c": 11.724, "beta": 107.69}, "sites": [["K", "4i", 0.2855, 0, 0.4717], ["K", "4i", 0.3371, 0, 0.0523], ["Pa", "2a", 0, 0, 0], ["Pa", "4i", 0.059, 0, 0.6881], ["Si", "8j", 0.1547, 0.2962, 0.2358], ["O", "2c", 0, 0, 0.5], ["O", "4i", 0.109, 0, 0.8765], ["O", "4i", 0.3976, 0, 0.7902], ["O", "8j", 0.0837, 0.2013, 0.3191], ["O", "8j", 0.1298, 0.2053, 0.1054], ["O", "8j", 0.2021, 0.2003, 0.6882]], "relaxed_in": "r²SCAN", "starting_structure": "a guess, made by putting other elements into another crystal's structure, and relaxing or resizing it with learned potentials"}, "values": {"filled_shells": {"K 3p": {"electrons_per_atom": 6.0, "centre_eV": -15.71, "lower_mark_eV": -15.9, "upper_mark_eV": -15.5}, "Pa 6d": {"electrons_per_atom": 1.5, "centre_eV": -6.54, "lower_mark_eV": -8.4, "upper_mark_eV": -5.0}, "Pa 5f": {"electrons_per_atom": 1.6, "centre_eV": -4.35, "lower_mark_eV": -6.7, "upper_mark_eV": 0.0}, "Si 3p": {"electrons_per_atom": 0.9, "centre_eV": -7.5, "lower_mark_eV": -9.4, "upper_mark_eV": -5.6}, "O 2p": {"electrons_per_atom": 4.9, "centre_eV": -5.79, "lower_mark_eV": -8.4, "upper_mark_eV": -4.2}}, "shares_within_0.3_eV_of_the_valence_band_top_percent": {"Pa 5f": 99}, "shares_within_0.3_eV_of_the_conduction_band_bottom_percent": {"Pa 5f": 99}, "shares_of_the_highest_filled_state_percent": {"Pa 5f": 99}, "shares_of_the_lowest_empty_state_percent": {"Pa 5f": 99, "the rest": 1}, "other_spins_edge_below_the_valence_band_top_eV": 3.63, "other_spins_edge_above_the_conduction_band_bottom_eV": 0.5, "top_and_bottom_have_opposite_spins": false}, "ground_state": {"method": "r²SCAN", "program": "our DFT code", "energy_above_hull_meV_per_atom": 6, "magnetic_order": "ferromagnetic", "kind_of_order_is_decided_in_this_method": false}, "notes_on_the_results": {"notes": ["The highest energy at which K 3p holds most of the states is −15.43 eV, with no empty range between that and the next filled states.", "The remaining notes are on the crystal's structure and ground state.", "The ground state's moments on protactinium are the spins alone, without the orbital moments that spin–orbit coupling brings. The real moments on protactinium, and their order, may be quite different, or they may vanish.", "The magnetic order is undecided, since the lowest states are too close to rank with confidence."]}, "run_times": {"this_property": ["Our DFT code, r²SCAN single point with density of states (28 atoms, 144 k-points, 405-point k-mesh for the density of states, spin-polarised): 3.1 min on 16 vCPUs (AMD EPYC)."]}}